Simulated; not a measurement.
{"material": "amorphous SiO₂/largely crystalline HfO₂ with an oxide layer of 50% Be and 50% Nb, at 10.9×10¹⁴ cations/cm²", "family": "thinner and thicker dipole layers between amorphous silica and largely crystalline hafnia", "design": {"dopant": "Nb", "codopant": "Be", "share": 50, "cations": 12}, "added_cations_1e14_per_cm2": {"Be": 5.44, "Nb": 5.44}, "method": "Learned potentials made this structure. NEP89 quenched the two films, and PET-MAD relaxed them, and then, with every mass set to 25 u, melted the middle of the stack at 5000 K, held it at 3200 K for 4.5 ps, cooled it to 1400 K in 9 ps and then to 100 K, and relaxed it. r²SCAN at 500 eV (PAW, Γ point, dipole correction) then relaxed it for up to 12 steps, towards 0.12 eV/Å. Atoms tagged 0 stayed where the potentials put them, and those tagged 2 moved as one body. The undoped stacks' and crystalline oxides' values were calculated beforehand in the DFT code, with the same PAW files. A threshold shift is the vacuum step of a blank, which is the same stack with a layer of HfO₂, less this stack's. The blank's layer has as many cations as this one. What HSE06 adds to the blank is taken from a blank with eight. No cell was tested for whether bonds still join the silica to the hafnia.", "check_against_measurements": "At this dose the method failed its check. With La, Al and Y, mean shifts from the blank were 0.37 V off, where predicting no shift gives 0.29, though the three came out in the measured order. From the stack with no layer, which wasn't the check's zero, they were 0.20 V off. The measured values were interpolated or scaled from other doses, and the other elements and quantities are unchecked at this one. No measured shift was compared for Be. No measured shift was compared for Nb.", "limits": "There is no silicon channel, gate metal or fixed charge, and the layer was put at the interface by hand. The potentials have no explicit long-range electrostatics. PET-MAD's energies favour large dipoles more than r²SCAN's do, so it probably exaggerates differences between layers. The slab's free faces can set its gap. The melt's height is fixed by an assumed volume for each oxide, which the added thickness mostly repeats.", "note": "This is one small glass. Its step scatters from glass to glass by 0.6 to 1.2 V, depending on the layer, so only the mean of many is a prediction. A state's shares are as the DFT code divides it among the atoms, and another division would give other shares.", "zero_of_the_shifts": "The blank only adds HfO₂ to HfO₂, which should shift nothing, yet its vacuum step lies 0.41 ± 0.05 V from that of the stack with no layer, for an unknown cause. So the zero of these shifts is unsure by about that much, and those from the blank were mostly more negative than the measured ones. This layer's mean shift is negative from the blank and positive from the stack with no layer, so the calculation doesn't show which way it moves a threshold.", "threshold_shift_of_all_cells_V": {"mean": -0.128, "standard_error": 0.07, "cells": 126, "mean_from_the_stack_with_no_layer": 0.292}, "r2SCAN": {"vacuum_step_hafnia_less_silica_eV": -1.921, "slab_gap_eV": 2.925, "highest_filled_state_shares": {"O": 0.94, "Si": 0.04, "Hf": 0.0, "Be": 0.02, "Nb": 0.0}, "lowest_empty_state_shares": {"O": 0.3, "Si": 0.0, "Hf": 0.02, "Be": 0.01, "Nb": 0.67}, "threshold_shift_V": 0.194, "largest_force_left_eV_per_angstrom": 0.101, "dopants": {"Be": {"effective_coordination_number": 3.02, "oxygen_bond_angstrom": 1.558, "share_of_its_oxygens_on_Si": 0.29, "share_of_its_oxygens_on_Hf": 0.35}, "Nb": {"effective_coordination_number": 4.23, "oxygen_bond_angstrom": 1.89, "share_of_its_oxygens_on_Si": 0.09, "share_of_its_oxygens_on_Hf": 0.43}}, "Si_O_Si_bridges": 45, "oxygens_on_one_Si": 6, "O_O_bonds": 0}, "structure_from_the_learned_potentials": {"cell_angstrom": [10.5, 10.5, 30.0], "elements": "O O O Si O Si Si Si Si O O O Si O O Si O O Si O Si O O Si O Si O Si O Si O O O O O Si O O Si O Si O O O O O O Si O O O O O O O Si O Si Si Si Si O Si O O O O O Si O O O O Hf O Hf Hf O O O O O O O O O Hf Hf O O O Hf O Hf O O O O Hf O Hf O O O Hf O Hf Hf O O O O Hf Hf Hf O Hf Hf O Hf O O O Hf Hf Hf O O O Hf O Hf O O O O O O O O Hf O O O O Be O O O Nb Nb Be Nb Be Be O Nb O O O O O O Be O O O O O Nb O O Be O O Nb O", "tags": "101001111001011111000011000010001111110101010010000100011110101101010100221221221222211121211122222122112111212212211112111122121221112121111222111111111111111111111111111111111", "positions_angstrom": [[2.6, 4.814, 10.427], [8.64, 5.703, 7.635], [2.141, 9.772, 9.273], [5.654, 4.928, 6.825], [6.681, 10.021, 8.934], [6.016, 0.986, 9.221], [10.088, 3.585, 11.422], [1.429, 7.412, 12.013], [1.467, 4.706, 9.343], [6.353, 4.644, 8.271], [8.553, 8.902, 7.516], [0.804, 2.831, 12.199], [1.719, 0.686, 8.616], [0.276, 0.149, 11.914], [7.257, 6.449, 12.002], [9.854, 9.463, 11.35], [3.869, 9.554, 12.206], [9.027, 2.358, 11.325], [2.967, 1.622, 6.046], [2.766, 3.223, 5.735], [8.082, 9.222, 9.014], [2.188, 3.916, 8.104], [7.766, 7.849, 9.85], [1.263, 1.397, 11.521], [8.873, 7.211, 5.487], [7.969, 4.474, 8.481], [9.904, 9.843, 5.475], [2.728, 4.519, 6.689], [9.331, 4.78, 12.239], [0.227, 0.651, 6.016], [0.451, 7.987, 6.857], [4.494, 1.259, 5.553], [7.107, 0.947, 12.535], [9.26, 9.925, 9.899], [8.09, 4.78, 10.042], [2.9, 8.348, 9.419], [1.355, 1.566, 9.916], [6.194, 8.989, 11.66], [8.563, 2.838, 6.094], [2.705, 1.303, 12.208], [8.208, 5.837, 6.064], [4.838, 0.556, 10.27], [2.876, 1.287, 7.641], [4.253, 8.11, 14.441], [8.455, 3.114, 7.707], [5.592, 3.574, 5.959], [6.976, 9.134, 14.264], [9.53, 8.482, 6.303], [0.432, 0.506, 7.632], [6.58, 5.996, 6.016], [1.726, 0.815, 5.354], [2.407, 7.596, 10.733], [4.114, 5.325, 6.95], [0.811, 6.047, 8.643], [7.326, 1.817, 5.678], [7.422, 7.938, 11.413], [1.851, 8.397, 13.245], [3.26, 9.075, 13.62], [4.819, 9.578, 10.945], [1.43, 6.865, 7.391], [7.431, 2.188, 11.597], [1.761, 5.754, 6.24], [7.829, 4.955, 11.628], [0.123, 4.004, 9.96], [8.563, 4.352, 5.408], [7.226, 3.154, 18.963], [5.712, 1.647, 7.792], [4.475, 8.571, 9.736], [5.797, 2.002, 6.221], [8.473, 9.006, 12.214], [2.737, 7.598, 8.021], [9.898, 2.016, 5.712], [8.17, 3.114, 22.832], [9.643, 10.113, 24.217], [4.399, 1.612, 20.285], [9.645, 3.113, 24.217], [1.806, 8.363, 23.114], [6.474, 8.372, 20.777], [0.439, 4.861, 24.584], [2.919, 6.613, 22.829], [2.054, 5.094, 17.034], [5.64, 6.615, 22.635], [8.498, 1.364, 24.645], [3.247, 4.863, 24.643], [8.168, 6.616, 22.833], [4.764, 4.102, 18.493], [5.58, 3.166, 20.42], [2.53, 8.47, 19.096], [0.438, 8.364, 24.588], [4.298, 4.779, 20.834], [5.639, 10.114, 22.636], [5.259, 10.362, 20.586], [8.836, 0.232, 17.459], [0.146, 6.424, 20.538], [0.393, 3.112, 22.629], [5.687, 1.363, 24.592], [2.921, 3.114, 22.829], [8.499, 8.366, 24.646], [4.393, 3.112, 24.219], [1.142, 0.226, 16.3], [7.056, 1.365, 23.121], [3.246, 1.364, 24.642], [9.358, 8.002, 17.685], [1.125, 8.359, 20.911], [7.058, 4.864, 23.119], [6.338, 10.315, 18.816], [5.522, 6.526, 20.512], [0.187, 10.281, 20.504], [0.39, 10.112, 22.63], [7.868, 5.008, 17.037], [0.391, 6.614, 22.63], [8.5, 4.866, 24.644], [7.715, 8.356, 18.904], [7.054, 8.365, 23.122], [1.808, 4.862, 23.114], [10.441, 2.833, 16.979], [5.929, 7.712, 15.409], [2.996, 5.041, 19.303], [1.648, 4.903, 20.98], [4.39, 10.113, 24.22], [9.737, 1.698, 19.893], [1.837, 3.353, 18.936], [6.865, 4.915, 20.95], [8.232, 5.049, 19.247], [1.807, 1.364, 23.113], [9.644, 6.614, 24.217], [8.818, 7.025, 20.097], [5.688, 4.863, 24.589], [3.064, 1.797, 17.197], [4.391, 6.612, 24.219], [5.642, 3.113, 22.635], [8.006, 1.161, 19.097], [1.061, 9.892, 18.8], [6.716, 6.422, 18.858], [3.246, 8.363, 24.641], [3.727, 9.185, 20.455], [0.438, 1.364, 24.585], [6.908, 1.389, 20.945], [1.588, 6.64, 19.093], [1.466, 1.321, 21.055], [0.572, 3.081, 20.501], [2.918, 10.114, 22.83], [8.167, 10.114, 22.833], [5.686, 8.363, 24.594], [4.018, 6.848, 19.22], [5.539, 9.862, 17.442], [10.066, 5.908, 15.714], [2.056, 2.929, 14.985], [3.521, 4.192, 12.792], [1.624, 3.153, 16.863], [0.577, 6.391, 17.128], [8.539, 5.899, 15.889], [6.02, 4.45, 17.052], [7.112, 9.983, 12.957], [5.478, 1.642, 15.522], [6.355, 8.521, 17.158], [3.225, 2.593, 13.534], [5.149, 0.349, 16.273], [3.782, 9.39, 17.695], [10.073, 5.47, 18.471], [0.034, 8.015, 11.402], [1.463, 5.916, 12.497], [9.596, 4.524, 20.693], [2.536, 5.012, 11.904], [6.885, 2.03, 10.064], [1.34, 8.109, 16.913], [6.103, 2.882, 16.191], [4.798, 2.026, 14.204], [3.037, 10.392, 14.555], [3.056, 0.127, 16.45], [7.803, 6.968, 15.073], [9.569, 9.13, 15.137], [8.31, 8.408, 14.654], [8.769, 9.828, 19.945], [5.363, 5.783, 15.984], [10.187, 9.586, 16.784], [6.929, 3.69, 12.118]]}, "structure_after_r2SCAN": {"cell_angstrom": [10.5, 10.5, 30.0], "elements": "O O O Si O Si Si Si Si O O O Si O O Si O O Si O Si O O Si O Si O Si O Si O O O O O Si O O Si O Si O O O O O O Si O O O O O O O Si O Si Si Si Si O Si O O O O O Si O O O O Hf O Hf Hf O O O O O O O O O Hf Hf O O O Hf O Hf O O O O Hf O Hf O O O Hf O Hf Hf O O O O Hf Hf Hf O Hf Hf O Hf O O O Hf Hf Hf O O O Hf O Hf O O O O O O O O Hf O O O O Be O O O Nb Nb Be Nb Be Be O Nb O O O O O O Be O O O O O Nb O O Be O O Nb O", "tags": "101001111001011111000011000010001111110101010010000100011110101101010100221221221222211121211122222122112111212212211112111122121221112121111222111111111111111111111111111111111", "positions_angstrom": [[2.607, 4.86, 10.42], [8.64, 5.703, 7.635], [2.145, 9.775, 9.27], [5.654, 4.928, 6.825], [6.681, 10.021, 8.934], [6.016, 0.987, 9.222], [10.097, 3.588, 11.426], [1.442, 7.462, 12.032], [1.474, 4.713, 9.339], [6.353, 4.644, 8.271], [8.553, 8.902, 7.516], [0.814, 2.841, 12.213], [1.719, 0.686, 8.616], [0.292, 0.17, 11.915], [7.289, 6.47, 12.019], [9.86, 9.49, 11.35], [3.902, 9.592, 12.269], [9.034, 2.366, 11.33], [2.967, 1.622, 6.046], [2.766, 3.223, 5.735], [8.082, 9.222, 9.014], [2.188, 3.916, 8.104], [7.775, 7.86, 9.87], [1.289, 1.41, 11.528], [8.873, 7.211, 5.487], [7.969, 4.474, 8.481], [9.904, 9.843, 5.475], [2.728, 4.519, 6.689], [9.346, 4.787, 12.236], [0.227, 0.651, 6.016], [0.451, 7.987, 6.857], [4.494, 1.259, 5.553], [7.094, 0.981, 12.536], [9.262, 9.933, 9.898], [8.103, 4.789, 10.041], [2.908, 8.354, 9.42], [1.38, 1.573, 9.922], [6.2, 8.994, 11.68], [8.563, 2.838, 6.094], [2.719, 1.341, 12.242], [8.208, 5.837, 6.064], [4.848, 0.558, 10.285], [2.876, 1.287, 7.641], [4.224, 8.239, 14.566], [8.455, 3.114, 7.707], [5.592, 3.574, 5.959], [6.957, 9.244, 14.303], [9.53, 8.482, 6.303], [0.432, 0.506, 7.632], [6.58, 5.996, 6.016], [1.726, 0.815, 5.354], [2.411, 7.626, 10.747], [4.114, 5.325, 6.95], [0.811, 6.047, 8.643], [7.326, 1.817, 5.678], [7.441, 7.962, 11.434], [1.867, 8.443, 13.27], [3.247, 9.166, 13.682], [4.821, 9.588, 10.977], [1.43, 6.865, 7.391], [7.434, 2.209, 11.588], [1.761, 5.754, 6.24], [7.845, 4.973, 11.625], [0.144, 4.0, 9.97], [8.563, 4.352, 5.408], [7.144, 3.449, 19.028], [5.712, 1.647, 7.792], [4.474, 8.578, 9.768], [5.797, 2.002, 6.221], [8.484, 9.043, 12.227], [2.737, 7.598, 8.021], [9.898, 2.016, 5.712], [8.089, 3.427, 22.915], [9.563, 10.426, 24.3], [4.347, 1.895, 20.403], [9.564, 3.426, 24.3], [1.725, 8.676, 23.197], [6.442, 8.672, 20.869], [0.359, 5.174, 24.668], [2.838, 6.926, 22.912], [2.045, 5.358, 17.14], [5.56, 6.928, 22.718], [8.418, 1.677, 24.728], [3.166, 5.176, 24.726], [8.087, 6.929, 22.916], [4.702, 4.337, 18.563], [5.511, 3.455, 20.504], [2.492, 8.763, 19.208], [0.358, 8.676, 24.671], [4.248, 5.078, 20.897], [5.558, 10.426, 22.719], [5.224, 10.649, 20.663], [8.802, 0.481, 17.555], [0.105, 6.722, 20.62], [0.312, 3.425, 22.712], [5.607, 1.676, 24.675], [2.841, 3.426, 22.912], [8.418, 8.678, 24.729], [4.312, 3.425, 24.302], [1.114, 0.485, 16.366], [6.976, 1.677, 23.204], [3.165, 1.677, 24.725], [9.36, 8.269, 17.805], [1.081, 8.669, 21.004], [6.977, 5.177, 23.202], [6.284, 10.599, 18.878], [5.474, 6.837, 20.586], [0.129, 10.595, 20.579], [0.309, 10.425, 22.713], [7.871, 5.211, 17.166], [0.31, 6.926, 22.713], [8.419, 5.179, 24.728], [7.701, 8.648, 18.983], [6.974, 8.677, 23.205], [1.728, 5.174, 23.197], [10.447, 3.098, 17.063], [5.916, 7.88, 15.521], [2.95, 5.322, 19.366], [1.597, 5.202, 21.049], [4.309, 10.426, 24.303], [9.689, 2.011, 19.934], [1.816, 3.614, 19.017], [6.801, 5.213, 21.04], [8.193, 5.349, 19.358], [1.726, 1.676, 23.196], [9.563, 6.926, 24.3], [8.773, 7.315, 20.195], [5.607, 5.175, 24.672], [3.054, 2.023, 17.222], [4.31, 6.925, 24.302], [5.562, 3.425, 22.718], [7.956, 1.447, 19.165], [1.007, 10.169, 18.889], [6.684, 6.72, 18.953], [3.165, 8.676, 24.724], [3.707, 9.445, 20.569], [0.358, 1.677, 24.668], [6.86, 1.689, 21.019], [1.544, 6.948, 19.173], [1.396, 1.63, 21.138], [0.522, 3.381, 20.564], [2.837, 10.426, 22.913], [8.087, 10.427, 22.916], [5.606, 8.676, 24.678], [3.972, 7.131, 19.288], [5.505, 10.098, 17.514], [10.06, 6.122, 15.834], [2.011, 3.127, 15.034], [3.488, 4.247, 12.796], [1.625, 3.404, 16.914], [0.567, 6.66, 17.226], [8.535, 6.074, 16.012], [6.039, 4.578, 17.168], [7.109, 10.03, 12.968], [5.453, 1.827, 15.573], [6.333, 8.763, 17.242], [3.147, 2.68, 13.571], [5.118, 0.531, 16.308], [3.742, 9.656, 17.797], [10.056, 5.75, 18.59], [0.046, 8.047, 11.416], [1.467, 5.965, 12.512], [9.543, 4.826, 20.801], [2.528, 5.072, 11.891], [6.899, 2.028, 10.056], [1.324, 8.381, 16.983], [6.128, 3.034, 16.256], [4.724, 2.18, 14.283], [2.969, 10.496, 14.595], [3.039, 0.337, 16.49], [7.798, 7.144, 15.216], [9.521, 9.333, 15.247], [8.288, 8.567, 14.759], [8.707, 10.143, 20.049], [5.408, 5.942, 16.12], [10.172, 9.856, 16.861], [6.94, 3.71, 12.111]]}, "run_times": ["melt and quench of 2 cells with the learned potential PET-MAD, 64 runs (177 atoms): 2,100 to 5,420 s each on 4 vCPUs (AMD EPYC, Intel Xeon).", "r²SCAN relaxation, 127 runs (177 atoms): 115 to 738 s each on 16 vCPUs (AMD EPYC, Intel Xeon).", "HSE06 single point, 4 runs (177 atoms): 435 to 541 s each on 16 vCPUs (AMD EPYC)."]}